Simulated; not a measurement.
{"formula": "C4H2N2O2STl2", "space_group": "P2_1/c", "property": "refractive index and optical absorption", "method": {"name": "r²SCAN+rVV10 by independent particles, moved to HSE06's gap, without excitons, local fields, phonons or spin–orbit coupling", "program": "dft", "known_error": "In our tests on 54 crystals with direct gaps over 1.2 eV, it missed the refractive index measured below the gap by 3% on average, while Abbe numbers were about a quarter too high, and absorption near the edge was often only half the measured."}, "notes": ["Local fields, which are strong in a molecule or a molecular ion, would lower the index most along its bonds, and can halve the birefringence, though they hardly changed a carbonate's. If p, d or f levels of Tl form a band edge, spin–orbit coupling mixes them, which can brighten a weak or forbidden transition, though not one that parity forbids, and can shrink the spread between polarisations.", "The onsets share the error of HSE06's gap. In our tests on 150 semiconductors to which it gave 1 to 4 eV, HSE06 missed the measured gap by 0.3 eV on average, and was up to about 1 eV too narrow in ionic ones.", "Coordinates of k are in the reciprocal axes of the conventional cell.", "The remaining notes are on the crystal's structure and ground state.", "The gap in r²SCAN+rVV10 is typically 20 to 30% too narrow, by our tests.", "With spin–orbit coupling a gap in r²SCAN+rVV10 is usually too narrow, so it needn't be nearer the real one than the gap without."], "caution": "Some of these results are doubtful; see the notes after them.", "values": {"refractive_index_at_long_wavelengths": 2.19, "electronic_permittivity": 4.8, "refractive_index_at_589_nm": 2.3, "refractive_index_at_589_nm_by_polarisation": {"nearly perpendicular to the bc plane": 2.04, "at 5° from c": 2.36, "along b": 2.48}, "birefringence_at_long_wavelengths": 0.371, "birefringence_at_589_nm": 0.436, "abbe_number": 14, "onset_of_direct_absorption_at_1_per_μm_eV": 3.72, "onset_above_band_gap_eV": 0.5, "onset_of_direct_absorption_at_10_per_μm_eV": 3.85, "direct_absorption_at_589_nm_per_μm": 0, "efficiency_of_an_ideal_solar_cell_0.5_μm_thick_by_direct_absorption_percent": 0.6}, "structure": {"cell": {"a": 3.756, "b": 12.748, "c": 15.081, "beta": 98.45}, "sites": [["Tl", "4e", 0.0665, 0.1721, 0.0581], ["Tl", "4e", 0.0719, 0.0971, 0.3996], ["C", "4e", 0.4115, 0.5241, 0.2961], ["C", "4e", 0.4342, 0.0515, 0.8644], ["C", "4e", 0.4466, 0.6033, 0.8044], ["C", "4e", 0.4854, 0.6561, 0.6527], ["O", "4e", 0.3262, 0.6198, 0.3072], ["O", "4e", 0.4578, 0.7305, 0.5966], ["N", "4e", 0.4328, 0.6786, 0.7402], ["N", "4e", 0.4844, 0.0042, 0.7123], ["H", "4e", 0.3872, 0.7556, 0.7566], ["H", "4e", 0.3753, 0.0306, 0.9302], ["S", "4e", 0.3775, 0.638, 0.9113]], "relaxed_in": "r²SCAN+rVV10", "starting_structure": "a measured one from the Crystallography Open Database"}, "ground_state": {"method": "r²SCAN+rVV10", "program": "dft", "energy_above_hull_meV_per_atom": 117, "magnetic_order": "none"}, "notes_on_the_results": {"notes": ["Every transition is moved up by 0.59 eV, which makes the least direct gap 3.36 eV, as in HSE06. The band gap in HSE06 is 3.21 eV, and without phonons nothing is absorbed between the two.", "The transition across r²SCAN+rVV10's least direct gap, at the zone-boundary point k = (0.5, 0, 0), is forbidden or nearly so: its Kane energy 2|p|²/m is under 0.01 eV. The first transition at that point whose mean Kane energy is 1 eV or more lies 0.60 eV higher.", "Direct absorption that is under 1 per μm, but can still matter in a thick piece, begins at the least direct gap of 3.36 eV.", "Some polarisation reaches 1 per μm at 3.70 eV, and at 3.80 eV all of them do, a spread of 0.10 eV. The first polarisation lies along b and the last at 22° from c, 90° apart.", "Up to 10 eV, the mean ε₂, smoothed by 0.1 eV, has a peak of 7.6 at 5.1 eV.", "Spin–orbit coupling, which is left out, narrows the least direct gap by 0.14 eV, and may move the onsets by as much.", "The remaining notes are on the crystal's structure and ground state.", "The ground state's band edges weren't searched for again with spin–orbit coupling, so its gap with that may be too wide."]}, "run_times": {"this_property": ["HSE06 single point with band energies (52 atoms, 12 k-points, bands at 5 k-points): 34 s on 32 vCPUs (AMD EPYC).", "r²SCAN+rVV10 single point with independent-particle optics (52 atoms, 28 k-points, 14-point k-mesh for the optics, 297 bands, k·p interpolation between the k-points): 61 s on 16 vCPUs (AMD EPYC).", "r²SCAN+rVV10 single point with independent-particle optics (52 atoms, 28 k-points, 1 k-point for the optics, 81 empty bands): 34 s on 16 vCPUs (Intel Xeon).", "Together these used 43 vCPU-minutes."]}}